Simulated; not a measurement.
{"formula": "Mn5Co3", "space_group": "Cmmm", "property": "optical response and colour of a metal", "method": {"name": "r²SCAN", "program": "dft", "known_error": "In our tests on 21 metals, its reflectance near 633 nm missed the measured one by 4 percentage points in the median, but by 19 to 28 in copper, TiN and AuAl₂, and in an earlier test by 38 in VN."}, "notes": ["The spectrum is that of independent particles, without local fields or spin–orbit coupling. The free electrons' damping isn't calculated, but taken as 0.1 eV. The transitions between bands are smeared by 0.1 eV, and their lifetimes, which would smooth peaks and dips, are left out.", "A reflectance is a flat surface's at normal incidence, and the colour is that of its mirror reflection in daylight. They and ε are means over polarisations. The film is free-standing and has that mean ε, and the sunlight is AM1.5G. The sphere is far smaller than the wavelength, and a value for a range is a mean over photon energy. The dip is the lowest clear local minimum from 390 to 750 nm, and its place is only rough.", "These are the figures of the magnetic order that is given, and can change much with that order. The plasma energy and colour can be far off if the moments are false.", "The lowest plasmon is taken as the first energy at which ε₁ rises through zero with an ε₂ under 2, or under 5 if that zero is sharp. The strongest peak of energy loss can lie far higher. Over 8 eV ε₁ often grazes zero, so the plasmon can be many eV wide, and another zero could have counted. Its energy hasn't been tested against measurement.", "The remaining notes are on the crystal's structure and ground state.", "r²SCAN puts the magnetic metals Cr, Fe and Co too low in energy beside many of their compounds, so one that has been made can seem unstable, most of all where that element is among its competing phases.", "r²SCAN can give a metal moments that are too large, or that the real one lacks, and can choose the wrong order.", "r²SCAN's large moments on Mn made several metals' volumes over 5% too large in our tests."], "caution": "The crystal's structure or ground state is in some doubt; see the notes after the results.", "values": {"unscreened_plasma_energy_of_free_electrons_eV": 2.55, "least_unscreened_plasma_energy_over_polarisations_eV": 2.48, "polarisation_of_plasmon_and_onset": "none, as they are those of the mean ε", "lowest_plasmon_eV": 8.74, "interband_onset_eV": null, "reflectance_percent": {"450 nm": 53, "550 nm": 51, "633 nm": 55, "650 nm": 57}, "permittivity_at_633_nm": {"ε1": 0.62, "ε2": 23}, "dip_in_reflectance": {"wavelength_nm": 540, "reflectance_percent": 51}, "interband_ε2": {"0.5 eV": 49, "0.75 eV": 37, "1 eV": 37, "1.25 eV": 35, "1.5 eV": 37, "2 eV": 22, "3 eV": 21, "5 eV": 6.9}, "colour_CIELAB": {"L*": 77, "a*": 2, "b*": 0, "C*": 2}, "sunlight_absorbed_by_an_opaque_piece_percent": 43, "daylight_through_a_10_nm_film_percent": 21, "width_of_hyperbolic_range_eV": 0.0, "absorption_of_a_small_sphere_in_water_um2_per_um3": {"400 to 700 nm": 11, "700 to 1350 nm": 3.4}, "mean_interband_ε2_from_800_to_2500_nm": 38}, "structure": {"cell": {"a": 8.179, "b": 5.862, "c": 4.084}, "sites": [["Mn", "2a", 0, 0, 0], ["Mn", "4e", 0.25, 0.25, 0], ["Mn", "4j", 0, 0.2642, 0.5], ["Co", "2b", 0.5, 0, 0], ["Co", "4h", 0.2458, 0, 0.5]], "relaxed_in": "r²SCAN", "starting_structure": "a calculated one from the Alexandria database"}, "ground_state": {"method": "r²SCAN", "program": "dft", "energy_above_hull_meV_per_atom": 53, "magnetic_order": "ferrimagnetic"}, "notes_on_the_results": {"notes": ["The free electrons' plasma energy is 2.55 eV (2.5 along a, 2.5 along b and 2.7 along c). The mean ε₁ first rises through zero at 0.32 eV, but with an ε₂ of 68 that is too damped to count as a plasmon. The lowest zero that is sharp, or has little loss, is the plasmon at 8.74 eV.", "The mean ε₂ of the transitions between bands is already over 1 at 0.3 eV, the lowest energy that is looked at, so no onset is given. A clear window, in which it stays under 1 just above the plasmon, is looked for only where the plasmon lies under 5 eV.", "At 633 nm, depending on the polarisation, it reflects 54% along a, 55% along b and 56% along c, a contrast of 2 points.", "The absorption of a small sphere of it in water has no strong, clear peak between 0.5 and 5 eV, but rises to 71 μm² per μm³ by 5 eV. The sphere's plasmon needs ε₁ near −3.5 and a small ε₂.", "From 1.66 eV to 1.74 eV, ε₁ is negative for one polarisation and positive for another, and that is the widest of several such stretches. But to count as hyperbolic it has to be larger in size than ε₂ in both, and no such range is 0.05 eV wide. Within that stretch it comes nearest at 1.70 eV, where ε is 2.9 + 34i along a, −1.7 + 35i along b and −2.9 + 36i along c.", "The remaining notes are on the crystal's structure and ground state.", "The crystal's relaxation moved far from the starting structure."]}, "run_times": {"this_property": ["r²SCAN single point with independent-particle optics (8 atoms, 864 k-points, 72 empty bands, spin-polarised): 25 min on 16 vCPUs (AMD EPYC)."]}}